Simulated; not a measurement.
{"formula": "LiBeAs", "space_group": "P4/nmm", "property": "refractive index and optical absorption", "method": {"name": "r²SCAN by independent particles, moved to HSE06's gap, without excitons, local fields, phonons or spin–orbit coupling", "program": "dft", "known_error": "In our tests on 54 crystals with direct gaps over 1.2 eV, it missed the refractive index measured below the gap by 3% on average, while Abbe numbers were about a quarter too high, and absorption near the edge was often only half the measured."}, "notes": ["The onsets share the error of HSE06's gap. In our tests on 150 semiconductors to which it gave 1 to 4 eV, HSE06 missed the measured gap by 0.3 eV on average, and was up to about 1 eV too narrow in ionic ones.", "Coordinates of k are in the reciprocal axes of the conventional cell.", "The remaining notes are on the crystal's structure and ground state.", "The gap in r²SCAN is typically 20 to 30% too narrow, by our tests."], "caution": "Some of these results are doubtful; see the notes after them.", "values": {"refractive_index_at_long_wavelengths": 2.9, "electronic_permittivity": 8.43, "refractive_index_at_589_nm": 3.16, "refractive_index_at_589_nm_by_polarisation": {"across c": 3.21, "along c": 3.05}, "birefringence_at_long_wavelengths": 0.13, "birefringence_at_589_nm": 0.163, "abbe_number": null, "onset_of_direct_absorption_at_1_per_μm_eV": 2.78, "onset_above_band_gap_eV": 1.2, "onset_of_direct_absorption_at_10_per_μm_eV": 3.74, "direct_absorption_at_589_nm_per_μm": 0.06, "efficiency_of_an_ideal_solar_cell_0.5_μm_thick_by_direct_absorption_percent": 5.7}, "structure": {"origin_choice": 2, "cell": {"a": 3.738, "c": 6.193}, "sites": [["Li", "2c", 0.25, 0.25, 0.3494], ["Be", "2a", 0.75, 0.25, 0], ["As", "2c", 0.25, 0.25, 0.7776]], "relaxed_in": "r²SCAN", "starting_structure": "a measured one from the Crystallography Open Database"}, "ground_state": {"method": "r²SCAN", "program": "dft", "energy_above_hull_meV_per_atom": 0, "magnetic_order": "none"}, "notes_on_the_results": {"notes": ["Every transition is moved up by 0.17 eV, which makes the least direct gap 1.92 eV, as in HSE06. The band gap in HSE06 is 1.58 eV, and without phonons nothing is absorbed between the two.", "The transition across r²SCAN's least direct gap, at a point near k = (0, 0, 0.11), is weak: its Kane energy 2|p|²/m is 0.06 eV, as a mean over polarisations (0.09 across c and 0.00 along c). That is summed over the 2 transitions within about 0.03 eV of the lowest. The first transition at that point whose mean Kane energy is 1 eV or more lies 1.84 eV higher.", "Direct absorption that is under 1 per μm, but can still matter in a thick piece, begins at the least direct gap of 1.92 eV.", "Some polarisation reaches 1 per μm at 2.63 eV, and at 2.94 eV all of them do, a spread of 0.31 eV. By axis, it is first reached at 2.94 eV across c and 2.63 eV along c.", "Up to 9 eV, the mean ε₂, smoothed, has a peak of 28 at 5.0 eV.", "Light of 589 nm lies above the direct gap, so the index there is the real part of a complex one, which we haven't tested and which can change fast with the wavelength. The mean index rises by 0.2196 from 656 to 486 nm, for an Abbe number of 9.8, which doesn't count, since the crystal absorbs at or near those wavelengths.", "Sunlight (AM1.5G) offers 26.3 mA/cm² above the band gap of 1.58 eV, of which a film 500 nm thick on a mirror, with no reflection at its front, absorbs 5.0 by direct transitions. With only the radiative loss of a perfect absorber with that gap, a film's efficiency would be 5.7%. With so indirect a gap a real film also absorbs with a phonon's help, as silicon does, and could be far more efficient.", "Spin–orbit coupling, which is left out, narrows the band gap by 0.09 eV, and may move the onsets by as much.", "The remaining notes are on the crystal's structure and ground state.", "Learned potentials relaxed some other structures of this formula and put them higher, and DFT didn't calculate them, so one may still be lower."]}, "run_times": {"this_property": ["HSE06 single point with band energies (6 atoms, 245 k-points, bands at 4 k-points): 9 s on 16 vCPUs (AMD EPYC).", "r²SCAN single point with independent-particle optics, 2 runs (6 atoms, 192 k-points): 4 s (1 k-point for the optics, 10 empty bands) and 28 s (20 empty bands) on 4 vCPUs (AMD EPYC).", "Together these used 4.5 vCPU-minutes."]}}